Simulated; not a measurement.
{"reaction": "GaH2(hmds) → GaH + SiMe3(NHSiMe3)", "what": "Reductive elimination of H–hmds from (bis(trimethylsilyl)amido)dihydridogallium, in the gas", "ligands": {"hmds": "bis(trimethylsilyl)amido"}, "about": "Each species is calculated as one uncharged molecule in vacuum, in its lowest form found, whatever its form in a real solid, liquid or vapour. Molecules are chosen to fill series, and some have never been made.", "series": ["Reductive elimination of H–hmds from MH2(hmds), in the gas", "Reductive elimination of H–X from GaH2X, in the gas"], "method": {"program": "The DFT code, in Gaussian basis sets, with all electrons and scalar relativity (X2C).", "structures": "Shapes, conformers and spins were searched with the learned potential OrbMol-v2. The lowest few of each spin were then relaxed in PBE0-D3(BJ), which also gave the harmonic vibrations. That used x2c-TZVPPall on C and H, and the energies' basis on other atoms.", "energies": "Single points on those structures, each with a search for lower electronic states, in x2c-TZVPPall (quadruple zeta from K on) with added diffuse functions, and with no counterpoise correction. Open shells are unrestricted, and so is a singlet where that lowers it. Each species has the spin that is lowest in ωB97M-V, which is the main method. ωB97M(2) is a double hybrid.", "CCSD(T)": "On restricted Hartree–Fock orbitals, in x2c-TZVPPall, plus MP2's change on going to x2c-QZVPPall with added diffuse functions. Hf to Hg instead have cc-pwCVTZ-PP and cc-pwCVQZ-PP, with core potentials. The valence is correlated, with any shells just under it, and the rest is frozen. It isn't extrapolated to a complete basis.", "thermal_terms": "An ideal gas at 1 bar, of rigid rotors with PBE0-D3(BJ)'s unscaled harmonic vibrations. The entropy of modes under about 100 cm⁻¹ is damped by Grimme's formula. Only one conformer counts, so entropies and free energies of floppy molecules are rough. All the methods share these terms, and the spin–orbit shift.", "charges_and_bond_orders": "Intrinsic charges and spin populations come from the DFT code's own form of intrinsic atomic orbitals, and bond orders are Wiberg–Mayer indices in similar orbitals.", "spin_orbit_coupling": "Only degenerate radicals' first-order lowering is counted, from their PBE0 orbitals, or for a free atom from the DFT code's built-in PBE atom."}, "check_against_measurements": "This reaction counts as unchecked, as the check had too few cases like it. On 16 measured enthalpies of reductive elimination (of H2, CH4, SiH4 or a halogen, mostly from groups 13 and 14), ωB97M-V is off by a mean of 11 kJ/mol (3.7%), and passes the marks that were set beforehand.", "check_of_the_search": "Of 139 random reactions that were searched again, with 2.5 times the effort and other random starts, 0 of 263 species and 2 of 32 saddles came out over 4 kJ/mol lower. The largest fall in a barrier was 41 kJ/mol (13%). The reaction enthalpies moved by a mean of 0.1 kJ/mol (0.04%). That leaves out 1 whose repeat hadn't ended.", "products_less_reactants": {"enthalpy_at_298_K_kJ_per_mol": {"ωB97M-V": 107.2, "PBE0-D3(BJ)": 114.3, "r²SCAN-D4": 127.9, "ωB97M(2)": 118.7, "CCSD(T)": 114.5}, "agreement": "The 5 values agree on its sign. They span 21 kJ/mol, or 19% of ωB97M-V's.", "its_parts_kJ_per_mol": {"ωB97M-V electronic energy": 107.1, "spin–orbit shift": 0.0, "PBE0-D3(BJ) zero-point energy": -3.5, "heating to 298 K": 3.7}, "PBE0-D3(BJ)_entropy_at_298_K_J_per_mol_K": 149, "ωB97M-V_Gibbs_energy_at_1_bar_kJ_per_mol": {"298 K": 63, "500 K": 33, "700 K": 3}, "D3(BJ)_dispersion's_part_of_PBE0's_value_kJ_per_mol": 15.4}, "barrier": {"path": "One step, in the reactant's spin, in which a hydrogen moves from the centre to the ligand, which leaves. No other mechanism was searched, and one may be faster.", "search": "It's the lowest found in 32 tries with the learned potential OrbMol-v2, refined in PBE0-D3(BJ). Only the potential's own saddle, which lies close by, was followed downhill to both sides.", "check_against_measurements": "This reaction counts as unchecked, as the check had too few cases like it. A check on 9 measured activation energies (of β-hydride elimination from alkyls of B, Al and Ga, and of the decay of SiH4, Si2H6 and GeH4) missed its marks, as only 5 gave a saddle in PBE0. With ωB97M-V added for such saddles, 9 of the same cases give one, and ωB97M-V is off by a mean of 10 kJ/mol (6.3%), and most on Si2H6, whose saddle lies under its products. Its changes between like molecules are 83% off, and too few are clear for a verdict.", "from_the_separate_reactants_to_the_saddle_without_tunnelling": {"enthalpy_at_298_K_kJ_per_mol": {"ωB97M-V": 244.0, "PBE0-D3(BJ)": 228.7, "r²SCAN-D4": 219.2, "ωB97M(2)": 246.5, "CCSD(T)": 239.1}, "agreement": "The 5 values agree on its sign. They span 27 kJ/mol, or 11% of ωB97M-V's.", "its_parts_kJ_per_mol": {"ωB97M-V electronic energy": 252.7, "spin–orbit shift": 0.0, "PBE0-D3(BJ) zero-point energy": -9.7, "heating to 298 K": 1.1}, "PBE0-D3(BJ)_entropy_at_298_K_J_per_mol_K": 5, "ωB97M-V_Gibbs_energy_at_1_bar_kJ_per_mol": {"298 K": 243, "500 K": 243, "700 K": 245}, "D3(BJ)_dispersion's_part_of_PBE0's_value_kJ_per_mol": 0.2}, "saddle_in_PBE0-D3(BJ)": {"imaginary_wavenumber_cm⁻¹": 1421, "breaking": [{"bond": "Ga–H", "length_Å": 1.599, "order": 0.69}, {"bond": "Ga–N", "length_Å": 2.116, "order": 0.7}], "forming": [{"bond": "N–H", "length_Å": 1.544, "order": 0.25}], "moving_hydrogen's_intrinsic_charge_e": 0.12, "centre's_intrinsic_charge_e": 0.33, "atoms_Å": "Ga 0.000 0.000 0.000; H 0.500 -0.487 1.439; H -0.844 -0.029 -1.328; C 2.120 -2.416 -0.360; Si 0.798 -3.069 0.807; C -0.060 -4.517 -0.015; C 1.624 -3.660 2.380; N -0.301 -1.769 1.122; Si -1.887 -1.837 1.810; C -1.925 -2.801 3.414; C -2.415 -0.062 2.140; C -3.111 -2.582 0.603; H 2.664 -1.570 0.066; H 2.853 -3.198 -0.576; H 1.699 -2.107 -1.323; H -0.590 -4.205 -0.917; H 0.670 -5.281 -0.299; H -0.784 -4.986 0.655; H 2.335 -4.463 2.174; H 0.889 -4.038 3.094; H 2.167 -2.844 2.862; H -2.920 -2.764 3.864; H -1.212 -2.395 4.134; H -1.676 -3.852 3.249; H -3.421 -0.046 2.568; H -2.465 0.540 1.225; H -1.747 0.444 2.840; H -3.062 -2.072 -0.362; H -4.133 -2.489 0.979; H -2.912 -3.641 0.431"}}, "rates": {"method": "Transition-state theory for this one path, with no tunnelling or recrossing. It's capped where the step or its reverse would outrun the collisions of hard spheres 5 Å across. It's the forward rate alone, in the high-pressure limit, so a small molecule at a reactor's pressure can be far slower, and a surface far faster. The rates aren't checked against measurements, and an error of 10 kJ/mol changes one 8-fold at 300 °C. The methods share their entropies, whose error can be tenfold too, and isn't in the spread.", "200 °C": {"log10_of_the_rate_per_s": {"ωB97M-V": -13.9, "PBE0-D3(BJ)": -12.2, "r²SCAN-D4": -11.1, "ωB97M(2)": -14.1, "CCSD(T)": -13.3}, "spread_across_methods_in_powers_of_ten": 3.0, "in_ωB97M-V": {"set_by": "the saddle", "ΔH_kJ_per_mol": 244, "log10_of_the_prefactor_of_exp(−ΔH/RT)_per_s": 13.0}}, "300 °C": {"log10_of_the_rate_per_s": {"ωB97M-V": -9.1, "PBE0-D3(BJ)": -7.7, "r²SCAN-D4": -6.9, "ωB97M(2)": -9.4, "CCSD(T)": -8.7}, "spread_across_methods_in_powers_of_ten": 2.5, "in_ωB97M-V": {"set_by": "the saddle", "ΔH_kJ_per_mol": 243, "log10_of_the_prefactor_of_exp(−ΔH/RT)_per_s": 13.0}}, "400 °C": {"log10_of_the_rate_per_s": {"ωB97M-V": -5.8, "PBE0-D3(BJ)": -4.6, "r²SCAN-D4": -3.9, "ωB97M(2)": -6.0, "CCSD(T)": -5.4}, "spread_across_methods_in_powers_of_ten": 2.1, "in_ωB97M-V": {"set_by": "the saddle", "ΔH_kJ_per_mol": 243, "log10_of_the_prefactor_of_exp(−ΔH/RT)_per_s": 13.0}}}, "species": [{"species": "GaH2(hmds)", "name": "(bis(trimethylsilyl)amido)dihydridogallium", "formula": "C6H20GaNSi2", "spin": "singlet", "starts_relaxed": {"by the learned potential": 32, "by DFT, until clearly higher": 2}, "in_PBE0-D3(BJ)": {"bonds_to_the_centre": [{"ligand": "H", "count": 2, "distances_Å": {"Ga–H": 1.546}, "bond_order": 0.94, "relaxed_force_constant_N_per_m": 233, "ligand's_intrinsic_charge_e": -0.14}, {"ligand": "hmds", "count": 1, "distances_Å": {"Ga–N": 1.839}, "bond_order": 1.0, "relaxed_force_constant_N_per_m": 320, "ligand's_intrinsic_charge_e": -0.3}], "angles_degrees": {"H–Ga–H": [123], "H–Ga–N": [117, 119]}, "centre's_charge_e": {"intrinsic": 0.6, "Bader": 1.32}, "dipole_moment_D": 0.25, "highest_filled_level_eV": -7.06, "orbital_gap_eV": 5.97, "zero_point_energy_kJ_per_mol": 637.8, "entropy_at_298_K_J_per_mol_K": 571, "strongest_harmonic_infrared_bands_[cm⁻¹,km/mol]": [[774, 197], [859, 162], [917, 356], [957, 580], [2000, 194]], "atoms_Å": "Ga 0.000 0.000 0.000; H 1.187 0.005 -0.990; H -1.410 0.532 -0.357; C 2.601 -2.081 0.492; Si 1.658 -1.643 2.051; C 1.146 -3.268 2.839; C 2.843 -0.738 3.184; N 0.249 -0.674 1.692; Si -1.034 -0.434 2.858; C -2.304 -1.804 2.719; C -0.373 -0.380 4.612; C -1.890 1.210 2.576; H 3.049 -1.210 0.011; H 3.410 -2.765 0.764; H 1.976 -2.588 -0.247; H 0.517 -3.843 2.155; H 2.033 -3.868 3.060; H 0.595 -3.140 3.771; H 3.749 -1.331 3.337; H 2.408 -0.534 4.163; H 3.140 0.216 2.743; H -3.124 -1.657 3.427; H -1.858 -2.781 2.917; H -2.731 -1.830 1.713; H -1.215 -0.248 5.297; H 0.301 0.468 4.750; H 0.156 -1.285 4.913; H -1.171 2.034 2.570; H -2.593 1.394 3.393; H -2.450 1.241 1.642"}}, {"species": "GaH", "name": "gallium monohydride", "formula": "HGa", "spin": "singlet", "spins_tried": ["singlet", "triplet"], "starts_relaxed": {"by the learned potential": 14, "by DFT, until clearly higher": 2}, "in_PBE0-D3(BJ)": {"bonds_to_the_centre": [{"ligand": "H", "count": 1, "distances_Å": {"Ga–H": 1.674}, "bond_order": 0.96, "relaxed_force_constant_N_per_m": 145, "ligand's_intrinsic_charge_e": -0.2}], "centre's_charge_e": {"intrinsic": 0.2, "Bader": 0.51}, "dipole_moment_D": 0.47, "highest_filled_level_eV": -5.97, "orbital_gap_eV": 4.27, "zero_point_energy_kJ_per_mol": 9.4, "entropy_at_298_K_J_per_mol_K": 200, "strongest_harmonic_infrared_bands_[cm⁻¹,km/mol]": [[1572, 852]], "atoms_Å": "Ga 0.000 0.000 0.000; H -1.279 0.527 0.943"}}, {"species": "SiMe3(NHSiMe3)", "name": "hexamethyldisilazane", "formula": "C6H19NSi2", "smiles": "C[Si](C)(C)N[Si](C)(C)C", "spin": "singlet"}], "run_times": ["search over shapes, conformers and spins, with the learned potential OrbMol-v2, 3 runs (2 to 30 atoms): 13 to 292 s each on 4 vCPUs (AMD EPYC, Intel Xeon).", "PBE0-D3(BJ) relaxations and vibrations, in the DFT code, 2 runs (28 to 30 atoms): 81 to 268 s each on 16 vCPUs (AMD EPYC).", "single points in four functionals, with PBE0's charges and bond orders, in the DFT code, 3 runs (28 to 30 atoms): 120 to 203 s each on 16 vCPUs (AMD EPYC).", "PBE0-D3(BJ) relaxations and vibrations, in the DFT code (2 atoms): 22 s on 4 vCPUs (AMD EPYC).", "single points in four functionals, with PBE0's charges and bond orders, in the DFT code (2 atoms): 22 s on 4 vCPUs (AMD EPYC).", "CCSD(T) in a triple-zeta basis, and MP2 in a quadruple-zeta one, in the DFT code, 2 runs (30 atoms): 43 to 47 s each on one H200.", "CCSD(T) in a triple-zeta basis, and MP2 in a quadruple-zeta one, in the DFT code (2 atoms): 5 s on 4 vCPUs (AMD EPYC).", "CCSD(T) in a triple-zeta basis, and MP2 in a quadruple-zeta one, in the DFT code (28 atoms): 26 s on one H100.", "search for the saddle point, with the learned potential OrbMol-v2 (30 atoms): 709 s on 4 vCPUs (AMD EPYC).", "PBE0-D3(BJ) saddle search and vibrations, in the DFT code (30 atoms): 192 s on 16 vCPUs (AMD EPYC)."]}